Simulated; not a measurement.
{"formula": "Rb5KTe3", "space_group": "C2/c", "property": "orbital make-up of the electronic states", "method": {"name": "r²SCAN+rVV10, with Löwdin's projections of the states", "program": "our DFT code", "known_error": "In our tests on 61 crystals, our DFT code and VASP agreed within 0.05 eV on a centre and 1 point on a share nine times in ten, but another choice of orbitals often changes a share by 10 to 60% of itself, and typically moves a centre by 0.1 eV, or by 0.3 for an early metal's d and 0.7 for a metal's p."}, "notes": ["Our DFT code projects the states on free atoms' orbitals, made orthogonal by Löwdin's method, and our own script averages over energy, so counts and shares are approximate.", "A shell's centre is the mean energy of the middle 80% of its filled states, over all its element's atoms, and its marks are the means around their 10% and 90% points. Its count includes its share of the bonds, so a formally empty shell has one too.", "Energies are from the valence-band top, and states are counted down to −17 eV. A shell may have gaps between its marks, so its centre is a mean and needn't be a level. Weight in a distant band can pull a mark far out, and the centre too.", "The shares of the highest filled and the lowest empty state are means over any states that are degenerate with them. Those within 0.3 eV can differ, since a flatter band nearby can outweigh that state.", "These states are calculated without spin–orbit coupling, which would split Rb 4p and Te 5p.", "The remaining notes are on the crystal's structure and ground state.", "The gap in r²SCAN+rVV10 is typically 20 to 30% too narrow, by our tests.", "With spin–orbit coupling a gap in r²SCAN+rVV10 is usually too narrow, so it needn't be nearer the real one than the gap without."], "caution": "Some of these results are doubtful; see the notes after them.", "structure": {"cell": {"a": 18.83, "b": 8.419, "c": 11.905, "beta": 108.42}, "sites": [["Rb", "4e", 0, 0.2525, 0.25], ["Rb", "8f", 0.1662, 0.2512, 0.0846], ["Rb", "8f", 0.1673, 0.2473, 0.5822], ["K", "4e", 0, 0.7542, 0.25], ["Te", "4a", 0, 0, 0], ["Te", "8f", 0.164, 0.493, 0.8319]], "relaxed_in": "r²SCAN+rVV10", "starting_structure": "a calculated one from the Alexandria database"}, "values": {"filled_shells": {"Rb 4p": {"electrons_per_atom": 6.0, "centre_eV": -10.86, "lower_mark_eV": -11.0, "upper_mark_eV": -10.7}, "K 3p": {"electrons_per_atom": 6.0, "centre_eV": -13.69, "lower_mark_eV": -13.7, "upper_mark_eV": -13.7}, "Te 5s": {"electrons_per_atom": 1.8, "centre_eV": -8.63, "lower_mark_eV": -9.2, "upper_mark_eV": -8.6}, "Te 5p": {"electrons_per_atom": 5.4, "centre_eV": -0.26, "lower_mark_eV": -0.6, "upper_mark_eV": -0.1}}, "shares_within_0.3_eV_of_the_valence_band_top_percent": {"Te 5p": 94, "the rest": 6}, "shares_within_0.3_eV_of_the_conduction_band_bottom_percent": {"Te 5s": 17, "Te 5p": 4, "the rest": 78}, "shares_of_the_highest_filled_state_percent": {"Te 5p": 97, "the rest": 3}, "shares_of_the_lowest_empty_state_percent": {"Te 5s": 19, "the rest": 81}}, "ground_state": {"method": "r²SCAN+rVV10", "program": "our DFT code", "energy_above_hull_meV_per_atom": 18, "magnetic_order": "none"}, "notes_on_the_results": {"notes": ["The highest energy at which Rb 4p holds most of the states is −10.66 eV, and the next band begins 1.80 eV above that. The highest energy at which K 3p holds most of the states is −13.66 eV, and the next band begins 2.50 eV above that.", "The rest of the states lies in shells that aren't named, such as most elements' outer s, or in no orbital, as between the atoms. At the conduction-band bottom it is so large that the named shells are a poor description. Most metals' empty p shells aren't projected on, so their neighbours' counts and shares take in part of that weight."]}, "run_times": {"this_property": ["Our DFT code, r²SCAN+rVV10 single point with density of states (18 atoms, 48 k-points, 320-point k-mesh for the density of states): 3.2 min on 16 vCPUs (Intel Xeon)."]}}